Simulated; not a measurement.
{"formula": "YCoH4", "space_group": "Cmcm", "property": "magnetic ordering temperature, exchange couplings and magnons", "method": {"name": "r²SCAN linear response, with a classical Monte Carlo", "program": "The DFT code and UppASD 6.0.2", "known_error": "On insulators it came within a fifth of the measured ordering temperature for 10 of 16 in our first test, but within a quarter for only 3 of 11 in a second, where it gave 0.5 to 5 times the measured one."}, "notes": ["These values belong to the calculated collinear order, which may well not be the real one, and another order would have others.", "The spins are turned slightly, with all the electrons free to relax, and the energy is mapped on E = −Σ J e·e over pairs of unit vectors, so a positive J favours parallel spins.", "The response is on a k-mesh of 150 points, with 252 empty bands and a smearing of 0.05 eV.", "The model leaves out anisotropy, which can hold a collinear order against a small gain.", "The Curie–Weiss temperature is much rougher than an ordering temperature, and can have the wrong sign where couplings compete.", "A coupling's neighbours are the number of such pairs that an atom of its first site has, on average.", "With the same couplings, quantum spins S would have mean-field and Curie–Weiss temperatures (S + 1)/S times as large as these classical ones.", "The remaining notes are on the crystal's structure and ground state.", "A non-collinear magnetic order, of which none was calculated, may be lower.", "r²SCAN can choose the wrong magnetic order, or give one to a crystal that really has none."], "caution": "Some of these results are doubtful; see the notes after them.", "structure": {"cell": {"a": 3.582, "b": 11.611, "c": 4.742}, "sites": [["Y", "4c", 0, 0.3663, 0.25], ["Co", "4c", 0, 0.0965, 0.25], ["H", "4a", 0, 0, 0], ["H", "4c", 0, 0.5918, 0.25], ["H", "8f", 0, 0.193, 0.0007]], "relaxed_in": "r²SCAN", "starting_structure": "a calculated one from the Alexandria database"}, "values": {"neel_temperature_K": null, "mean_field_temperature_K": null, "curie_weiss_temperature_K": -820, "model_keeps_the_order": false, "magnon_bandwidth_meV": null, "mean_spins_with_what_they_induce_μB": {"Co": 1.52}, "chief_couplings": [{"pair": "Co–Co", "distance_Å": 3.26, "neighbours": 2, "spins": "opposed", "J_meV": -44.6}, {"pair": "Co–Co", "distance_Å": 3.58, "neighbours": 2, "spins": "opposed", "J_meV": -48.4}, {"pair": "Co–Co", "distance_Å": 4.64, "neighbours": 4, "spins": "half opposed", "J_meV": 2.5}, {"pair": "Co–Co", "distance_Å": 4.74, "neighbours": 2, "spins": "parallel", "J_meV": -14.3}, {"pair": "Co–Co", "distance_Å": 4.85, "neighbours": 4, "spins": "parallel", "J_meV": -5.6}, {"pair": "Co–Co", "distance_Å": 7.16, "neighbours": 2, "spins": "parallel", "J_meV": 4.9}]}, "ground_state": {"method": "r²SCAN", "program": "dft", "energy_above_hull_meV_per_atom": 0, "magnetic_order": "antiferromagnetic"}, "notes_on_the_results": {"notes": ["In this calculation it is an insulator, with a gap of 0.17 eV. That is judged on a k-mesh, between whose points so narrow a gap may close.", "All of one atom's couplings add up to: Co +145 meV. In such a sum each counts as positive where it favours this order. The model fades them out between 7 and 14 Å, and each sum is of the faded ones, though the chief couplings are given whole. In the model, parallel spins lie 178 meV per spin above this order, with the structure held.", "Cooled in UppASD, the model ends in a spiral or canted state, 4.9 meV per spin below this order. That gain is 6.3% of the cooled state's energy. In that state the Co–Co pairs at 3.26 Å that are opposed in this order have a mean cosine of −0.56, and the Co–Co pairs at 4.74 Å that are parallel in this order have a mean cosine of −0.38.", "In a classical Monte Carlo (UppASD) the cooled state orders at 184 K, against 594 K in mean field. Since that state isn't the collinear order that was calculated, neither of its temperatures is given as a value. Couplings from small turns may not hold so far from the calculated order, so they suggest only that turning some spins would lower it. In one direction its order has next to no stiffness, since its layers or chains are hardly coupled or since couplings cancel, and a lone layer or chain of such spins never quite orders. So the Monte Carlo's figure is only an estimate: the temperature at which the order spreads across the finite sample that was simulated, or across one of its layers. Whether and where the real crystal orders would depend on its anisotropy and on quantum fluctuations, which are left out.", "The remaining notes are on the crystal's structure and ground state.", "Calculated moments can open a gap as narrow as this crystal's in one that is really a metal, as r²SCAN's do in TaSe₂, though a real gap may also be wider."]}, "run_times": {"this_property": ["r²SCAN single point (24 atoms, 80 k-points, spin-polarised, light settings): 14 s on 16 vCPUs (Intel Xeon).", "r²SCAN single point with exchange couplings (24 atoms, 150 k-points, spin-polarised): 10 min on 16 vCPUs (Intel Xeon).", "UppASD, classical Heisenberg Monte Carlo temperature scan with the model's ground state (4 spins and 444 couplings per cell, supercells of some thousands of spins): 46 s on 16 vCPUs (AMD EPYC).", "Together these used 3.0 vCPU-hours."]}}